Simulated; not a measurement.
{"formula": "Ca3Pt2Ge3", "space_group": "Cmcm", "property": "Bader charges", "method": {"name": "r²SCAN, with Bader's analysis of the density", "program": "our DFT code", "known_error": "In our tests on over 100 crystals, our DFT code's and VASP's mean charges of an element differed by 0.01 e in the median, and by about 0.3 e at most, in perchlorates, where our DFT code's match a calculation with all the electrons."}, "notes": ["Sites are numbered by element in the order of the structure's list, and are given only where an element's atoms differ by 0.05 e or more.", "A Bader charge is not an oxidation state: in a salt it's usually smaller, and in an alloy it also counts how the atoms share the space.", "Our own script averages the atoms' charges, and gives any maximum of the density on a bond between two like atoms of a non-metal or metalloid to those atoms.", "Electrons between the atoms, as in an electride, count as an atom's unless the density has a maximum there.", "The values leave out spin–orbit coupling."], "structure": {"cell": {"a": 4.36, "b": 10.635, "c": 14.523}, "sites": [["Ca", "4c", 0, 0.1328, 0.25], ["Ca", "8f", 0, 0.4146, 0.1117], ["Pt", "8f", 0, 0.2972, 0.6002], ["Ge", "4c", 0, 0.8326, 0.25], ["Ge", "8f", 0, 0.1254, 0.0354]], "relaxed_in": "r²SCAN", "starting_structure": "a calculated one from the Alexandria database"}, "values": {"mean_charges_e": {"Ca": 1.39, "Pt": -1.38, "Ge": -0.46}, "charges_of_unlike_sites_e": {"Ge1": -1.03, "Ge2": -0.18}, "mean_basin_volumes_Å3": {"Ca": 13.8, "Pt": 27.6, "Ge": 24.0}}, "ground_state": {"method": "r²SCAN", "program": "our DFT code", "energy_above_hull_meV_per_atom": 12, "magnetic_order": "none"}, "run_times": {"this_property": ["Our DFT code, r²SCAN single point with Bader charges (16 atoms, 288 k-points): 30 s on 16 vCPUs (Intel Xeon)."]}}